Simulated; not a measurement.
{"film": "amorphous In–Ga oxide (In:Ga = 1:5)", "defect": "an oxygen vacancy", "series": "Oxygen vacancies in amorphous In–Ga oxide (In:Ga = 1:5), from site to site", "method": "Plane-wave PAW DFT in our DFT code, at the one k-point (¼, ¼, ¼) and at the film's own fixed lattice. r²SCAN found the structures, with the middle of a smooth cutoff at 330 eV in the searches and then at 540 eV. HSE06, DD-PBE0 and HISS are single points at those structures, at 510 eV. DD-PBE0 has 1/ε∞ = 0.298 of exact exchange, by the film's calculated ε∞, and HISS is a double range-separated hybrid. An even number of electrons was relaxed without spin, and then tested for a lower magnetic state in r²SCAN, but in the hybrids only at saddles with a narrow gap. \"HSE06, relaxed\" is no single point, but has each structure converged again in HSE06. At each charge DFT relaxed starting structures about the site, and for a full shell that stayed there a learned potential proposed more. The lowest form at the site was taken, which needn't be the lowest in the cell. Where hops were searched, it then settled, step by step, into any lower minimum that it reaches with its electrons kept, either over less than 0.2 eV or, if that minimum is no hop away, by a way no higher than its lowest hop. Values are for the settled form unless they say otherwise. A vacancy lies at that O site of the perfect film which is left over when all O are matched to those by the least movement, so it can move while trapped electrons stay on some of the same metals. An ionised one often settles at another site, and its main level then includes that move. Annealing, which wasn't done, would let an ionised one find lower sites and the glass close up further about it, and so raise its levels. A formation energy has the Fermi level at the conduction edge, counts O from ½O₂ and H from ½H₂ at rest, and has Kumagai and Oba's correction for a charge's images. A level (q/q′) is the Fermi level at which those charges tie. Levels are counted from the same method's conduction edge in the perfect cell, with its atoms at rest, so a negative one is in the gap and a positive one in the band. That edge is at Γ, from a 2×2×2 mesh. Electrons that spread over more than a quarter of the atoms are the band's, and give no value. Atoms' shares and charges, lengths and harmonic wavenumbers are r²SCAN's. A free energy adds the ideal gas and three modes for each atom that comes or goes, and no other change in the film's vibrations or edges. To see whether the glass itself had relaxed, each full shell's form was undone, with any missing O put back in the best of up to 25 holes. A form one hop away wasn't, and may include such a gain. It's the end of one of the lowest few hops, and others may end lower. In, Ga and Zn count as bonded to O within 2.65, 2.35 and 2.5 Å, and to H within 2.45, 2.2 and 2.25. A bond to O is broken or made if it passes that by 0.15 Å on both sides. Coordinates are in Å from the O, the vacant site, the H or the middle of two H.", "film's_making": "The film is modelled by 8 cubic, periodic and stoichiometric cells of 180 atoms, with no surface and no hydrogen of their own. A learned potential cooled each from a melt, at 10 K/ps from 1,900 to 700 K, at no pressure. r²SCAN relaxed the cells to zero pressure, though a cube keeps a shear stress of about 1 GPa, and aged them: it put a vacancy (neutral, and +2) or a proton at each O, or a hydride beside each metal atom, relaxed, undid that and relaxed again, and kept any form that was over 0.04 eV lower with no O–O or metal–metal bond. A wider search can still find lower ones. A sputtered or ALD film isn't made so, and its structure may differ.", "known_errors": "At 34 sites r²SCAN's search was repeated with twice the effort and another seed. Of their 60 forms, 49 kept their energy within 0.05 eV. Seven came out lower, by up to 0.4 eV (about 30% of r²SCAN's gap), and four higher, by up to 0.75. Forms in five compositions were relaxed again in cells eight times as large, in r²SCAN at the lower cutoff and with no new search. Some bare vacancies then gave their electrons to the band, and fell by 0.4 to 1.5 eV (30% of r²SCAN's gap or more), so the small cell can hold forms that a film wouldn't. They were all three neutral ones whose filled level lay within 0.3 eV of the conduction edge, three of 13 from there to 0.7, and seven of nine at +1 within 0.6, but none of 13 deeper forms. With electrons kept at the defect, 39 levels moved by 0.05 eV (root mean square; 4% of that gap), and 81 formation energies by 0.06, but 20 others, in which more than five atoms move over 0.5 Å, by 0.18 (15%). At the same structures, 16 r²SCAN levels differed in VASP by 0.04 eV, and 40 formation energies by 0.07 (root mean squares; 3 and 5% of the gap). From each method's conduction edge, 29 levels lay on average 0.57 eV higher in r²SCAN than in the RPA with G₀W₀'s edge, and 0.40 higher in HSE06 (19 and 14% of G₀W₀'s gap). DD-PBE0's and HISS's differed from the RPA's by 2 and 5% of it (root mean squares), though their gaps are 17% wider. Where the ionised vacancy barely stays at its site, how far it settles depends on the search. ", "lab_check": "We found no measured thermodynamic level or formation energy of this defect in an amorphous film, so those and their trends with composition are unchecked. In crystalline ZnO, each method makes the vacancy deep, with no stable +1 charge, as is observed. Its filled level's depth there was 32% (1.0 eV) less than its absorption peak's energy in HSE06, which misses our bar of 0.8 eV, and 9 to 11% less in DD-PBE0 and HISS. With no bar set, 53 neutral vacancies' filled levels in amorphous InGaZnO₄ were compared with the mean optical depths of states in two sorts of transistor, which were put down to vacancies only by comparison with DFT. On average HSE06's were 17 and 31% too shallow, DD-PBE0's 36 and 13% too deep, and HISS's within 15%. HSE06's gap of amorphous InGaZnO₄ is 21% under measured ones, and DD-PBE0's and HISS's are 8 to 9% over.", "cell": {"atoms": "In12 Ga60 O108", "side_Å": 13.13, "film's_density_g/cm³": 5.5}, "site": "cell 6, site 110 (InGa2), an O that was chosen at random, apart from its cell's others", "that_O_in_the_perfect_film": {"its_metals_(and_how_many_O_each_has)": "Ga at 1.82 Å (4 O), Ga at 1.89 Å (5 O), In at 2.14 Å (6 O)", "Bader_charge_e": -1.31, "electron's_potential_energy_over_the_mean_at_O_eV": 0.19, "atoms_within_3.5_Å_xyz": "O 0.00 0.00 0.00; Ga -0.45 1.30 1.20; Ga -0.08 -1.44 1.22; In 1.24 -0.81 -1.53; O 0.67 -2.50 -0.34; O -0.85 0.02 2.51; O 1.48 -1.11 2.21; O -1.81 2.28 0.32; O -1.47 0.27 -2.58; O -2.05 -1.98 -0.89; O 2.97 -0.63 -0.35; O 0.92 2.31 1.88; O 1.08 0.53 -3.08; In -1.60 2.30 -1.94"}, "cell's_gap_eV": {"r²SCAN": 1.68, "HSE06": 2.79, "DD-PBE0": 3.98, "HISS": 3.78, "HSE06, relaxed": 2.84}, "calculated_static_permittivity_in_the_correction": 11.8, "charges": [{"charge": "+2", "starting_structures": "29", "film's_change": {"furthest_move": "Ga by 1.94 Å", "move_over_0.5_Å": "4 Ga, 15 O and 2 In", "bonds_broken": "4 In–O and 4 Ga–O", "bonds_made": "2 In–O and 9 Ga–O"}, "atoms_within_3.5_Å_xyz": "O 0.83 -2.31 -0.18; Ga 0.14 -1.96 1.59; In 1.88 -1.12 -1.53; O -1.42 0.41 -2.35; O -1.93 -1.83 -0.93; O 1.69 -0.94 2.17; O 1.25 0.45 -2.67; O 0.62 2.38 1.95; O -0.65 -0.94 2.98; O -2.03 2.59 0.38; O -2.99 -0.39 1.51; In -1.54 2.46 -1.82", "formation_energy_eV": {"r²SCAN": 3.03, "HSE06": 3.27, "DD-PBE0": 4.27, "HISS": 4.21, "HSE06, relaxed": 3.34}, "of_which_the_images'_correction_in_r²SCAN_eV": 0.19, "a_lower_form_one_hop_away": {"hop": "the vacancy moves", "barrier_in_r²SCAN_eV": 2.18, "formation_energy_eV": {"r²SCAN": 2.99, "HSE06": 3.3, "DD-PBE0": 4.35, "HISS": 4.33, "HSE06, relaxed": 3.29}}}, {"charge": "+1", "starting_structures": "7, of which 2 gave electrons to the conduction band", "trapped_electrons": {"of_the_highest_filled_level": "Ga with 3 O has 43% (and gains 0.54 e)"}, "film's_change": {"furthest_move": "O by 0.93 Å", "move_over_0.5_Å": "5 O, 2 Ga and 1 In", "bonds_broken": "1 In–O and 1 Ga–O", "bonds_made": "2 In–O and 5 Ga–O"}, "trapped_electrons'_Kohn–Sham_level_eV": {"r²SCAN": -1.07, "HSE06": -1.61, "DD-PBE0": -2.65, "HISS": -2.2, "HSE06, relaxed": -1.65}, "formation_energy_eV": {"r²SCAN": 4.92, "HSE06": 5.07, "DD-PBE0": 5.67, "HISS": 5.9, "HSE06, relaxed": 5.1}, "of_which_the_images'_correction_in_r²SCAN_eV": 0.07}, {"charge": "0", "starting_structures": "27, of which 2 gave electrons to the conduction band", "trapped_electrons": {"in_a_bond_whose_level_is_mixed_with_r²SCAN's_highest_valence_state,_or_lies_under_it": "In with 3 O (and gains 0.62 e), Ga with 3 O (and gains 0.58 e)", "closest_of_those_metals": "In–Ga at 2.64 Å, against 3.85 in the perfect film"}, "film's_change": {"furthest_move": "In by 0.86 Å", "move_over_0.5_Å": "1 In, 1 Ga and 2 O", "bonds_broken": "3 In–O", "bonds_made": "1 Ga–O"}, "atoms_within_3.5_Å_xyz": "In 0.95 -0.23 -0.94; Ga -0.30 1.08 0.97; O 0.59 -2.31 -0.17; O -0.90 -0.26 2.21; Ga 0.03 -1.92 1.65; O -1.39 0.29 -2.44; O -1.79 2.17 0.29; O 1.53 -0.93 2.31; O -2.08 -1.90 -0.88; O 2.97 -0.54 -0.25; O 0.81 2.28 1.91; O 1.15 0.47 -2.90; In -1.57 2.35 -1.92", "trapped_electrons'_Kohn–Sham_level_eV": {"HSE06": -2.63, "DD-PBE0": -3.7, "HISS": -3.3, "HSE06, relaxed": -2.63}, "formation_energy_eV": {"r²SCAN": 3.68, "HSE06": 3.45, "DD-PBE0": 3.56, "HISS": 3.9, "HSE06, relaxed": 3.43}}], "level_(+2/0)_from_the_conduction_edge_eV": {"r²SCAN": 0.32, "HSE06": 0.09, "DD-PBE0": -0.35, "HISS": -0.16, "HSE06, relaxed": 0.05}, "that_level_with_the_lower_forms_one_hop_away_eV": {"r²SCAN": 0.34, "HSE06": 0.07, "DD-PBE0": -0.4, "HISS": -0.21, "HSE06, relaxed": 0.07}, "stable_charge_at_the_conduction_edge,_before_any_hop": {"r²SCAN": "+2", "HSE06": "+2", "DD-PBE0": "0", "HISS": "0", "HSE06, relaxed": "+2"}, "those_methods_agree_on_it": false, "levels_with_every_charge_at_the_chosen_site_eV": {"(+2/+1)": {"r²SCAN": 1.89, "HSE06": 1.8, "DD-PBE0": 1.41, "HISS": 1.68, "HSE06, relaxed": 1.76}, "(+1/0)": {"r²SCAN": -1.24, "HSE06": -1.63, "DD-PBE0": -2.11, "HISS": -2.0, "HSE06, relaxed": -1.67}}, "correlation_energy_U_there,_the_second_electron's_level_less_the_first's_eV": {"r²SCAN": -3.13, "HSE06": -3.43, "DD-PBE0": -3.52, "HISS": -3.68, "HSE06, relaxed": -3.43}, "notes": ["At charge +2, the film doesn't go back once the defect is undone, but in r²SCAN stays 0.47 eV over where it began."], "note_on_the_runs": "A run of rough relaxations has up to four, with the time of all and the steps of the longest.", "run_times": ["rough r²SCAN relaxations of a search, in our DFT code, 38 runs (179 to 180 atoms): 87 to 4,396 s each on 4 vCPUs (AMD EPYC, Intel Xeon).", "relaxations with a learned potential, and not DFT, 2 runs (179 atoms): 6 to 8 s each on one shared H100.", "r²SCAN relaxation and single point, in our DFT code, 5 runs (179 to 180 atoms): 253 to 1,043 s each on 8 vCPUs (AMD EPYC, Intel Xeon).", "single points in HSE06, DD-PBE0, HISS, with the search for lower states, in our DFT code, 4 runs (179 to 180 atoms): 41 to 128 s each on one H100.", "HSE06 relaxation and single point, in our DFT code, 4 runs (179 to 180 atoms): 21 to 48 s each on one H100.", "the molecule O₂ in each method, in our DFT code (2 atoms): 52 s on one H200.", "r²SCAN force constants by finite differences, in our DFT code (180 atoms): 480 s on 8 vCPUs (Intel Xeon).", "single points in r²SCAN, HSE06, DD-PBE0, HISS, with the search for lower states, in our DFT code (180 atoms): 153 s on one H100.", "single points in HSE06, with the search for lower states, in our DFT code (180 atoms): 43 s on one H100."]}